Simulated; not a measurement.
{"formula": "Sr4Zn3In", "space_group": "Pmm2", "property": "relaxed structure and formation energy", "method": {"name": "r²SCAN", "program": "dft", "known_error": "On alloys and other crystals with few anions or none in our tests, it missed measured formation enthalpies by 0.05 eV per atom and volumes by 1.5% on average. Its competing phases and elements may have used any of our builds. Put on one zero, their energies agreed within 0.13 meV per atom in nine of ten, but about one magnetic run in fifty ended in another state."}, "notes": ["The hull is built from a list of measured and predicted phases of these elements, in the same method. Most of those were relaxed by a learned potential and then loosely by DFT, which in a few left the potential's cell as it was.", "The states at the Fermi level are averaged over about 0.1 eV.", "A label such as Sr1 counts that element's sites, in the structure's order.", "The formation energy is relative to fcc Sr (ferromagnetic in r²SCAN, unlike the real metal; the moments lower that metal by about 8 meV per Sr atom), hcp Zn and tetragonal In."], "structure": {"cell": {"a": 4.77, "b": 4.614, "c": 11.829}, "sites": [["Sr", "1a", 0, 0, 0], ["Sr", "1b", 0, 0.5, 0.4957], ["Sr", "1c", 0.5, 0, 0.7042], ["Sr", "1d", 0.5, 0.5, 0.2158], ["Zn", "1a", 0, 0, 0.3042], ["Zn", "1b", 0, 0.5, 0.7917], ["Zn", "1c", 0.5, 0, 0.4065], ["In", "1d", 0.5, 0.5, 0.9162]], "relaxed_in": "r²SCAN", "before_relaxation": {"source": "a calculated one from the Alexandria database", "space_group": "Pmm2", "cell": {"a": 4.671, "b": 4.703, "c": 12.079}, "sites": [["Sr", "1a", 0, 0, 0], ["Sr", "1b", 0, 0.5, 0.4946], ["Sr", "1c", 0.5, 0, 0.7038], ["Sr", "1d", 0.5, 0.5, 0.2136], ["Zn", "1a", 0, 0, 0.2987], ["Zn", "1b", 0, 0.5, 0.7839], ["Zn", "1c", 0.5, 0, 0.4089], ["In", "1d", 0.5, 0.5, 0.9184]]}}, "values": {"formation_energy_eV_per_atom": -0.27, "energy_above_hull_meV_per_atom": 39, "cohesive_energy_eV_per_atom": 2.02, "band_gap_eV": 0.0, "states_at_fermi_level_per_eV_per_atom": 0.84, "unenhanced_sommerfeld_coefficient_mJ_per_K2_per_mol_of_atoms": 1.99, "density_g_per_cm3": 4.22, "volume_Å3_per_atom": 32.54, "magnetic_order": "none", "dimensions_of_bonding": 3, "is_polar": true, "nearest_neighbours_Å": {"Zn–Zn": 2.67, "Zn–In": 2.8, "Sr–Zn": 3.23, "Sr–In": 3.41}, "neighbours": {"Sr1": "3 Zn (2 at 3.38 and 1 at 3.60 Å), 4 In at 3.46 Å and 6 Sr (4 at 4.19 and 2 at 4.23 Å)", "Sr2": "7 Zn (2 at 3.23, 4 at 3.48 and 1 at 3.50 Å) and 6 Sr (2 at 4.08 and 4 at 4.13 Å)", "Sr3": "2 In at 3.41 Å, 5 Zn (4 at 3.48 and 1 at 3.52 Å) and 6 Sr (4 at 4.13 and 2 at 4.23 Å)", "Sr4": "6 Zn (2 at 3.23 and 4 at 3.48 Å), 1 In at 3.54 Å and 6 Sr (2 at 4.08 and 4 at 4.19 Å)", "Zn1 and Zn3": "2 Zn at 2.67 Å (126° apart) and 7 Sr at 3.23 to 3.60 Å", "Zn2": "2 In at 2.80 Å (117° apart) and 7 Sr (2 at 3.38, 4 at 3.48 and 1 at 3.50 Å)", "In": "2 Zn at 2.80 Å (117° apart) and 7 Sr (2 at 3.41, 4 at 3.46 and 1 at 3.54 Å)"}, "lowest_mixture_of_other_formulas": [{"formula": "SrZn2", "space_group": "Imma", "share_of_atoms": 0.562, "formation_energy_eV_per_atom": -0.246, "structure_is_from": "the Materials Project"}, {"formula": "Sr28In11", "space_group": "Imm2", "share_of_atoms": 0.424, "formation_energy_eV_per_atom": -0.388, "structure_is_from": "the Materials Project"}, {"formula": "Sr3In2", "space_group": "C2/c", "share_of_atoms": 0.014, "formation_energy_eV_per_atom": -0.484, "structure_is_by_analogy": true}], "energy_above_that_mixture_meV_per_atom": 39}, "notes_on_the_results": {"notes": ["DFT reaches this structure both by itself and after a learned potential has taken the relaxation's first steps. No distortion of lower symmetry was looked for, except any that an order of spins or orbitals brings, so the crystal may be unstable against one.", "Another structure of this formula, one from Alexandria in space group I4/mmm, lies 11 meV per atom above the crystal.", "No lower state came from starting with parallel or opposed spins. The relaxation ended with a net 0.09 μB in its cell of 8 atoms, which counts as only a trace, so the final run had no spin."]}, "run_times": {"relaxation_and_ground_state": ["The learned potential PET-MAD, first guess at the structure, which DFT may not use (8 atoms): 13 s on 4 vCPUs (AMD EPYC).", "r²SCAN single point, 14 runs (8 atoms): from 16 s (144 k-points, light settings) to 73 s (144 k-points, spin-polarised, light settings) on 4 vCPUs (AMD EPYC), summing to 8.7 min.", "r²SCAN relaxation, 6 runs (8 atoms): from 20 s (60 k-points, spin-polarised, 5 steps) to 49 s (168 k-points, spin-polarised, 6 steps) on 16 vCPUs (AMD EPYC), summing to 3.7 min.", "r²SCAN single point with band energies (8 atoms, 160 k-points, bands at 186 k-points): 13 s on 16 vCPUs (AMD EPYC).", "Together these used 98 vCPU-minutes."]}}